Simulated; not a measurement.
{"material": "amorphous Sr₀.₆Be₀.₄O₁ on GaN", "family": "amorphous insulators on GaN and silicon carbide", "design": {"channel": "GaN", "host": "Sr", "guest": "Be", "share": 0.4, "nitrogen": 0}, "what": "one cell of amorphous Sr₀.₆Be₀.₄O₁", "formula": "Be23Sr35O58", "method": "Quenched from the melt with the learned potential PET-MAD, which also gave the vibrations, and relaxed with its cell in r²SCAN (our DFT code). The gap with vibrations is from one snapshot, so its difference from the gap at rest is noisy. A gap is at Γ. It passes over one filled level for every 20 anions, and up to as many empty ones that are spread over fewer than ten atoms. The optical permittivity is from r²SCAN in VASP.", "check_against_measurements": {"summary": "Barriers for holes were compared with 18 photoemission values from three groups, mostly of simple oxides on GaN. A change of insulator within one group's values was 0.63 eV off, against 1.03 eV for predicting no change, but among the metal oxides alone it was hardly better than predicting no change. Barriers for electrons failed the same check (1.6 eV off, no better than no change), and oxynitrides, the interface's own dipole and the other properties are unchecked.", "properties": {"barrier for holes": {"bar": "missed, with an error in a change of 0.63 eV, where 0.5 was allowed and predicting no change gives 1.03", "least_change_taken_as_resolved": "0.65 eV"}}, "failed": {"barrier for electrons": "an error in a change of 1.63 eV, against a bar of 0.50 and 1.60 for predicting no change"}}, "caveats": ["The hybrid's gaps of these glasses can miss those of real films by about 2 eV either way. Silica's is 9.9 eV against a measured 8.9 (Afanas'ev and Stesmans, 2000), and MgO's barriers on GaN are 2.3 eV for holes and 0.1 for electrons, against a measured 1.2 and 2.8 (Supardan and colleagues, 2019)."], "caution": "Some of these results are doubtful; see the notes after them.", "quench_ps": 14.1, "partly_crystallised": false, "density_g_cm3": 4.111, "optical_permittivity_zz": 3.125, "gap_ev": {"r2scan": 3.566, "hse06": 4.525, "dielectric_dependent_pbe0": 5.864, "dielectric_dependent_pbe0_with_vibrations": 5.724}, "cations": {"Be": {"anions_around": 3.348, "median_bond_angstrom": 1.585}, "Sr": {"anions_around": 6.143, "median_bond_angstrom": 2.548}}, "largest_force_left_ev_angstrom": 0.059, "structure_from_learned_potential": {"lattice_angstrom": [[11.949, 0.0, 0.0], [0.0, 11.949, 0.0], [0.0, 0.0, 11.949]], "sites_fractional": [["O", 0.8608, 0.0687, 0.4103], ["O", 0.8246, 0.1174, 0.6693], ["Sr", 0.2676, 0.5915, 0.0323], ["Sr", 0.9493, 0.5695, 0.371], ["Be", 0.5546, 0.8852, 0.2624], ["O", 0.3992, 0.8864, 0.4759], ["O", 0.7686, 0.6105, 0.0662], ["Be", 0.1383, 0.2418, 0.7995], ["Sr", 0.5821, 0.2074, 0.7276], ["Be", 0.8834, 0.181, 0.0553], ["O", 0.6161, 0.4007, 0.0203], ["Be", 0.4452, 0.659, 0.8553], ["Sr", 0.1244, 0.7665, 0.234], ["O", 0.1326, 0.4838, 0.4199], ["Be", 0.2158, 0.6332, 0.7472], ["O", 0.5175, 0.7703, 0.217], ["Be", 0.3104, 0.8529, 0.3913], ["Sr", 0.7346, 0.7726, 0.1947], ["Be", 0.3116, 0.2974, 0.714], ["Be", 0.199, 0.1102, 0.6877], ["O", 0.5644, 0.6196, 0.8106], ["O", 0.0019, 0.2327, 0.0891], ["O", 0.8082, 0.7573, 0.7983], ["Sr", 0.3722, 0.1166, 0.2389], ["Sr", 0.0006, 0.066, 0.5685], ["Sr", 0.3695, 0.08, 0.5272], ["O", 0.419, 0.352, 0.6813], ["O", 0.7966, 0.2764, 0.0006], ["O", 0.5412, 0.8016, 0.6895], ["O", 0.8012, 0.1069, 0.1489], ["O", 0.1788, 0.7918, 0.0422], ["Be", 0.5023, 0.3153, 0.0455], ["O", 0.1324, 0.6886, 0.8505], ["Sr", 0.3629, 0.5292, 0.5898], ["Sr", 0.8011, 0.2367, 0.5146], ["O", 0.1592, 0.5106, 0.7437], ["Sr", 0.5164, 0.7278, 0.4259], ["Sr", 0.2073, 0.3048, 0.063], ["O", 0.1296, 0.4725, 0.9498], ["O", 0.446, 0.0396, 0.7169], ["O", 0.6397, 0.3078, 0.3881], ["O", 0.5613, 0.6005, 0.5857], ["O", 0.6509, 0.8805, 0.358], ["O", 0.1314, 0.1153, 0.7986], ["Sr", 0.906, 0.7188, 0.9717], ["Be", 0.7864, 0.5506, 0.1823], ["Sr", 0.4728, 0.4287, 0.8585], ["Sr", 0.4223, 0.3941, 0.2692], ["O", 0.4741, 0.955, 0.9277], ["O", 0.4409, 0.695, 0.9772], ["O", 0.9005, 0.072, 0.97], ["Sr", 0.0266, 0.4285, 0.6055], ["Sr", 0.6293, 0.8047, 0.8892], ["Sr", 0.997, 0.1681, 0.2871], ["Sr", 0.8389, 0.9607, 0.8106], ["O", 0.2203, 0.3569, 0.2553], ["Sr", 0.8799, 0.2287, 0.82], ["O", 0.2537, 0.7318, 0.4064], ["Sr", 0.3354, 0.1028, 0.8907], ["O", 0.0583, 0.9691, 0.2441], ["Sr", 0.922, 0.8797, 0.3707], ["Be", 0.1602, 0.7181, 0.5043], ["Be", 0.0767, 0.563, 0.8554], ["O", 0.523, 0.2437, 0.1556], ["Be", 0.6998, 0.3433, 0.941], ["O", 0.4177, 0.2428, 0.4061], ["O", 0.1867, 0.103, 0.3696], ["O", 0.6442, 0.0099, 0.8041], ["O", 0.8722, 0.4592, 0.2092], ["O", 0.5846, 0.1388, 0.5163], ["O", 0.0364, 0.7446, 0.4757], ["O", 0.0477, 0.3281, 0.792], ["Sr", 0.9919, 0.7299, 0.6839], ["O", 0.2502, 0.3085, 0.8336], ["Be", 0.1845, 0.4717, 0.3013], ["Be", 0.5423, 0.2371, 0.441], ["Be", 0.1275, 0.9577, 0.7532], ["Sr", 0.0954, 0.0156, 0.0327], ["O", 0.4011, 0.4205, 0.0587], ["O", 0.2022, 0.6921, 0.6241], ["Be", 0.5183, 0.9923, 0.8127], ["Sr", 0.6699, 0.4957, 0.4551], ["O", 0.3999, 0.56, 0.3887], ["Be", 0.1528, 0.4106, 0.831], ["O", 0.8438, 0.501, 0.5556], ["Be", 0.8264, 0.0107, 0.0594], ["O", 0.2276, 0.5823, 0.2403], ["O", 0.7062, 0.3554, 0.8123], ["O", 0.2623, 0.1085, 0.073], ["Be", 0.1711, 0.9974, 0.3016], ["Sr", 0.68, 0.0755, 0.3195], ["O", 0.6878, 0.5688, 0.268], ["Be", 0.1731, 0.7967, 0.9135], ["O", 0.7755, 0.8969, 0.0338], ["O", 0.003, 0.2586, 0.4981], ["Sr", 0.5594, 0.5831, 0.0998], ["O", 0.5287, 0.993, 0.2004], ["O", 0.2007, 0.9958, 0.6395], ["Sr", 0.3844, 0.8656, 0.0876], ["Sr", 0.7635, 0.5501, 0.7532], ["Sr", 0.9404, 0.4273, 0.0228], ["Sr", 0.627, 0.9578, 0.5979], ["Sr", 0.6016, 0.0889, 0.0285], ["O", 0.4965, 0.2352, 0.9276], ["Be", 0.295, 0.6203, 0.347], ["Sr", 0.2021, 0.285, 0.4448], ["Be", 0.5552, 0.6751, 0.6891], ["O", 0.2447, 0.2171, 0.6382], ["O", 0.9468, 0.5599, 0.8477], ["O", 0.3464, 0.6323, 0.7801], ["Sr", 0.3394, 0.8452, 0.6862], ["O", 0.9217, 0.7288, 0.2422], ["O", 0.1985, 0.9058, 0.8519], ["O", 0.009, 0.9204, 0.72], ["O", 0.2726, 0.9158, 0.2843], ["Sr", 0.7113, 0.3239, 0.189]]}, "structure_after_r2scan": {"lattice_angstrom": [[11.722, 0.05, 0.086], [0.05, 12.637, -0.087], [0.086, -0.087, 11.46]], "sites_fractional": [["O", 0.8678, 0.072, 0.4259], ["O", 0.8252, 0.1391, 0.6934], ["Sr", 0.2652, 0.5727, 0.0263], ["Sr", 0.9686, 0.5831, 0.3657], ["Be", 0.5509, 0.894, 0.2809], ["O", 0.4113, 0.8867, 0.491], ["O", 0.7693, 0.621, 0.073], ["Be", 0.1737, 0.2329, 0.7705], ["Sr", 0.6208, 0.1842, 0.727], ["Be", 0.8576, 0.1617, 0.0547], ["O", 0.6456, 0.3986, 0.0472], ["Be", 0.4466, 0.6535, 0.8627], ["Sr", 0.1201, 0.7811, 0.2422], ["O", 0.1644, 0.4879, 0.4421], ["Be", 0.2201, 0.618, 0.7553], ["O", 0.5145, 0.7878, 0.2267], ["Be", 0.3277, 0.8503, 0.3982], ["Sr", 0.7371, 0.7857, 0.2029], ["Be", 0.3191, 0.2966, 0.69], ["Be", 0.2566, 0.0758, 0.7311], ["O", 0.5706, 0.6186, 0.8208], ["O", 0.9406, 0.252, 0.1002], ["O", 0.8101, 0.7687, 0.7902], ["Sr", 0.3643, 0.1158, 0.2336], ["Sr", 0.0429, 0.1024, 0.5705], ["Sr", 0.3638, 0.0787, 0.5186], ["O", 0.4073, 0.3602, 0.6308], ["O", 0.7522, 0.2175, 0.987], ["O", 0.5289, 0.7805, 0.6875], ["O", 0.8006, 0.0822, 0.1543], ["O", 0.172, 0.8142, 0.0375], ["Be", 0.5202, 0.337, 0.0325], ["O", 0.1418, 0.6652, 0.8704], ["Sr", 0.3469, 0.5301, 0.5627], ["Sr", 0.8101, 0.2305, 0.5171], ["O", 0.1546, 0.5068, 0.7411], ["Sr", 0.5285, 0.7063, 0.4136], ["Sr", 0.1347, 0.3106, 0.0823], ["O", 0.1097, 0.4568, 0.9471], ["O", 0.3959, 0.056, 0.7398], ["O", 0.6445, 0.2985, 0.3891], ["O", 0.5658, 0.5843, 0.5865], ["O", 0.6524, 0.8842, 0.3765], ["O", 0.1782, 0.1227, 0.8334], ["Sr", 0.9064, 0.7316, 0.9725], ["Be", 0.7719, 0.5682, 0.1994], ["Sr", 0.4722, 0.4356, 0.8152], ["Sr", 0.4339, 0.3808, 0.2555], ["O", 0.4463, 0.9879, 0.9512], ["O", 0.435, 0.7068, 0.9809], ["O", 0.9147, 0.0598, 0.9719], ["Sr", 0.0255, 0.4293, 0.5985], ["Sr", 0.6253, 0.8102, 0.8799], ["Sr", 0.9962, 0.1396, 0.2803], ["Sr", 0.8378, 0.9669, 0.7912], ["O", 0.2267, 0.3756, 0.2512], ["Sr", 0.9048, 0.2357, 0.8426], ["O", 0.2811, 0.73, 0.4087], ["Sr", 0.3577, 0.1798, 0.9414], ["O", 0.0577, 0.9589, 0.2893], ["Sr", 0.9244, 0.8824, 0.4248], ["Be", 0.1773, 0.7106, 0.5047], ["Be", 0.0719, 0.5507, 0.8582], ["O", 0.491, 0.2384, 0.1186], ["Be", 0.6799, 0.3176, 0.9346], ["O", 0.4202, 0.2328, 0.3934], ["O", 0.1913, 0.1019, 0.3885], ["O", 0.6132, 0.9979, 0.792], ["O", 0.8474, 0.4735, 0.2263], ["O", 0.5801, 0.1334, 0.5203], ["O", 0.0557, 0.7332, 0.4723], ["O", 0.0704, 0.3115, 0.7643], ["Sr", 0.9951, 0.7223, 0.6828], ["O", 0.2729, 0.3234, 0.8191], ["Be", 0.1986, 0.482, 0.3104], ["Be", 0.5422, 0.2313, 0.4424], ["Be", 0.0998, 0.9262, 0.7059], ["Sr", 0.1168, 0.0081, 0.9905], ["O", 0.4245, 0.437, 0.036], ["O", 0.2119, 0.686, 0.632], ["Be", 0.4828, 0.0071, 0.8253], ["Sr", 0.6876, 0.4876, 0.4459], ["O", 0.4062, 0.5579, 0.3511], ["Be", 0.1555, 0.4012, 0.8205], ["O", 0.8578, 0.5299, 0.55], ["Be", 0.8355, 0.9966, 0.0575], ["O", 0.2062, 0.5918, 0.2426], ["O", 0.7483, 0.3741, 0.8283], ["O", 0.2196, 0.139, 0.0943], ["Be", 0.175, 0.9931, 0.329], ["Sr", 0.6857, 0.0682, 0.3354], ["O", 0.6748, 0.6055, 0.2847], ["Be", 0.1519, 0.7821, 0.9112], ["O", 0.7762, 0.8946, 0.0233], ["O", 0.0036, 0.2707, 0.4725], ["Sr", 0.5611, 0.5845, 0.091], ["O", 0.5303, 0.9983, 0.2183], ["O", 0.2017, 0.9868, 0.6518], ["Sr", 0.3805, 0.8631, 0.096], ["Sr", 0.7639, 0.5582, 0.7439], ["Sr", 0.8705, 0.4562, 0.0033], ["Sr", 0.5942, 0.9318, 0.5799], ["Sr", 0.6082, 0.0846, 0.0388], ["O", 0.5466, 0.2753, 0.9008], ["Be", 0.3017, 0.6267, 0.3289], ["Sr", 0.2131, 0.2898, 0.4395], ["Be", 0.55, 0.6607, 0.69], ["O", 0.2435, 0.2023, 0.6446], ["O", 0.9415, 0.5716, 0.8465], ["O", 0.3518, 0.6069, 0.7886], ["Sr", 0.3309, 0.8342, 0.6888], ["O", 0.9212, 0.7411, 0.2561], ["O", 0.1161, 0.8642, 0.8197], ["O", 0.9857, 0.9223, 0.6428], ["O", 0.28, 0.9194, 0.3002], ["Sr", 0.7451, 0.3087, 0.1937]]}, "notes_on_the_results": {"known_limit": "Against 12 measured cases on GaN and SiC, ten of this method's conduction edges were within about 0.8 eV, as often high as low. MgO's was about 3 eV too low, and that of an oxide of Al and Ti 1.5 eV too high. So a change in the barrier for electrons between insulators was no better than predicting none. "}, "run_times": ["r²SCAN and HSE06 on the channel's crystal in our DFT code (4 atoms): 11 s on 16 vCPUs (Intel Xeon).", "melt, quench and vibrations of the glass with PET-MAD, 6 runs (116 atoms): 2,767 to 3,716 s each on 4 vCPUs (AMD EPYC).", "r²SCAN relaxation of the glass in our DFT code, 6 runs (116 atoms): 220 to 583 s each on 16 vCPUs (AMD EPYC, Intel Xeon).", "levels of the glass in our DFT code, once with HSE06 and twice with dielectric-dependent PBE0, 6 runs (116 atoms): 228 to 408 s each on 16 vCPUs (AMD EPYC, Intel Xeon).", "melt and quench of the insulator on the channel with PET-MAD, 10 runs (297 atoms): 1,052 to 1,552 s each on 16 vCPUs (AMD EPYC, Intel Xeon).", "r²SCAN relaxation of the stack in our DFT code, 10 runs (387 atoms): 393 to 773 s each on 16 vCPUs (AMD EPYC, Intel Xeon)."]}